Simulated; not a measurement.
{"formula": "In6SnCl8", "space_group": "R-3", "property": "Bader charges", "method": {"name": "r²SCAN+rVV10, with Bader's analysis of the density", "program": "our DFT code", "known_error": "In our tests on over 100 crystals, our DFT code's and VASP's mean charges of an element differed by 0.01 e in the median, and by about 0.3 e at most, in perchlorates, where our DFT code's match a calculation with all the electrons."}, "notes": ["A Bader charge is not an oxidation state: in a salt it's usually smaller, and in an alloy it also counts how the atoms share the space.", "Our own script averages the atoms' charges, and gives any maximum of the density on a bond between two like atoms of a non-metal or metalloid to those atoms.", "The values leave out spin–orbit coupling.", "The remaining notes are on the crystal's structure and ground state.", "The gap of a halide in r²SCAN+rVV10 is typically 25 to 35% too narrow, by our tests."], "values": {"mean_charges_e": {"In": 0.76, "Sn": 1.33, "Cl": -0.73}, "mean_basin_volumes_Å3": {"In": 31.9, "Sn": 20.8, "Cl": 30.8}}, "structure": {"cell": {"a": 9.559, "c": 17.748}, "sites": [["In", "18f", 0.0558, 0.3123, 0.2479], ["Sn", "3a", 0, 0, 0], ["Cl", "6c", 0, 0, 0.276], ["Cl", "18f", 0.0262, 0.7723, 0.9108]], "relaxed_in": "r²SCAN+rVV10", "starting_structure": "a calculated one from the Alexandria database"}, "ground_state": {"method": "r²SCAN+rVV10", "program": "our DFT code", "energy_above_hull_meV_per_atom": 76, "magnetic_order": "none"}, "run_times": {"this_property": ["Our DFT code, r²SCAN+rVV10 single point with Bader charges (15 atoms, 80 k-points): 16 s on 16 vCPUs (Intel Xeon)."]}}